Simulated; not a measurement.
{"formula": "Al2O3", "space_group": "R-3c", "property": "infrared spectrum", "method": {"name": "r²SCAN, from the harmonic vibrations at Γ and the Born charges", "program": "dft", "known_error": "In our tests of r²SCAN on 200 measured infrared and Raman lines of 41 crystals, half of the frequencies were within 1.6% and nine in ten within 7%, soft ones worst, but no intensity was compared with a measurement."}, "notes": ["By symmetry, the optical modes are 2A1g + 5Eg, seen in Raman spectra alone; 2A2u + 4Eu, seen in infrared spectra alone; and 2A1u + 3A2g, seen in neither.", "The lines are at their harmonic, transverse frequencies. Stability away from Γ wasn't calculated. Only some are described one by one, mostly the strongest. Intensities are areas, averaged over directions and for a mole of the formula as it's written. A relative one has the largest as 100, and is null where symmetry forbids the line. Brackets give the direction of the field that is absorbed. Only the main shares of the kinetic energy are given. A line with no motion named may still stretch bonds.", "The remaining notes are on the crystal's structure and ground state.", "The gap in r²SCAN is typically 20 to 30% too narrow, by our tests."], "structure": {"cell": {"a": 4.759, "c": 12.995}, "sites": [["Al", "12c", 0, 0, 0.1481], ["O", "18e", 0.3064, 0, 0.25]], "relaxed_in": "r²SCAN", "starting_structure": "a measured one from the Crystallography Open Database"}, "values": {"infrared_active_lines": 6, "strongest_line_cm-1": 570, "its_intensity_km_per_mol": 1673, "total_intensity_km_per_mol": 4098, "highest_polar_longitudinal_frequency_cm-1": 906, "lines": [{"frequency_cm-1": 306, "symmetry": "A2g", "relative_intensity": null, "raman_active": false, "kinetic_energy": "Al 98%"}, {"frequency_cm-1": 384, "symmetry": "Eu (⊥ c)", "relative_intensity": 4, "raman_active": false, "kinetic_energy": "Al 73%, O 27%"}, {"frequency_cm-1": 399, "symmetry": "A2u (∥ c)", "relative_intensity": 52, "raman_active": false, "kinetic_energy": "O 64%, Al 36%"}, {"frequency_cm-1": 440, "symmetry": "Eu (⊥ c)", "relative_intensity": 53, "raman_active": false, "kinetic_energy": "O 59%, Al 41%"}, {"frequency_cm-1": 570, "symmetry": "Eu (⊥ c)", "relative_intensity": 100, "raman_active": false, "kinetic_energy": "O 73%, Al 27%", "motion": "stretches Al–O"}, {"frequency_cm-1": 582, "symmetry": "A2u (∥ c)", "relative_intensity": 29, "raman_active": false, "kinetic_energy": "O 89%", "motion": "stretches Al–O"}, {"frequency_cm-1": 635, "symmetry": "Eu (⊥ c)", "relative_intensity": 7, "raman_active": false, "kinetic_energy": "O 94%"}, {"frequency_cm-1": 758, "symmetry": "A2g", "relative_intensity": null, "raman_active": false, "kinetic_energy": "O 98%", "motion": "stretches Al–O"}], "all_absorbing_lines_cm-1": [384, 399, 440, 570, 582, 635], "their_relative_intensities": [4, 52, 53, 100, 29, 7]}, "measured": ["The measured highest Raman-active phonon that isn't an LO mode is 751 cm⁻¹, by Raman spectroscopy, on a polycrystal (Kargar et al., arXiv:1803.08954, 2018).", "A measured frequency includes anharmonicity, which a harmonic one leaves out, and a mode that the measurement doesn't see can lie higher."], "ground_state": {"method": "r²SCAN", "program": "dft", "energy_above_hull_meV_per_atom": 0, "magnetic_order": "none"}, "notes_on_the_results": {"notes": ["The measured lines, matched by symmetry and order, are from Zeidler et al. (arXiv:1304.1717; at 300 K).", "The Born charges, as means over directions and each element's atoms, are 2.97 for Al and −1.98 for O."]}, "run_times": {"this_property": ["r²SCAN DFPT Γ-point phonons, permittivity and Born charges with their ground state (10 atoms, 100 k-points, 144-point k-mesh for the field's response in a reduced basis): 91 s on 16 vCPUs (Intel Xeon)."]}}